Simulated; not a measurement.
{"formula": "AlTi4N3", "space_group": "P6_3/mmc", "property": "phonon-limited electrical resistivity", "method": {"name": "Harmonic phonons and their coupling to the electrons by linear response in r²SCAN, without spin–orbit coupling, and then the Boltzmann equation, whose result our own script scales to the converged plasma energy", "program": "dft", "known_error": "In our tests it gave 0.35 to 1.6 times the measured resistivities of 37 compounds, and typically 0.85 times."}, "notes": ["The mesh of phonons stands for a supercell 12 Å wide. The electrons' smearing of 0.4 eV, with which the phonons were calculated, can hide a weak charge-density wave. For the sums over the Fermi surface, the phonons and their coupling were interpolated onto a much denser mesh.", "The resistivity that is given without an axis is the inverse of the conductivity's mean over directions, the mean free path is a mean too, and the plasma energy a root mean square.", "In our tests on 20 superconductors, λ in r²SCAN was typically 1.5 times the value inferred from experiment."], "caution": "Some of these results are doubtful; see the notes after them.", "values": {"resistivity_300K_microohm_cm": 45, "resistivity_by_axis_300K_microohm_cm": {"a": 46, "c": 44}, "resistivity_rise_300K_percent_per_K": 0.46, "resistivity_77K_microohm_cm": 2.6, "resistivity_of_8nm_wire_along_best_of_three_axes_300K_microohm_cm": 100, "current_weighted_mean_free_path_300K_nm": 13, "drude_lifetime_300K_fs": 39, "electronic_thermal_conductivity_by_wiedemann_franz_300K_W_per_m_K": 16, "plasma_energy_eV": 1.7, "plasma_energy_by_axis_eV": {"a": 1.6, "c": 1.7}, "root_mean_square_fermi_speed_1e6_m_per_s": 0.3, "states_of_both_spins_at_fermi_level_per_eV_per_atom": 0.13, "electron_phonon_coupling_lambda": 0.12, "transport_electron_phonon_coupling": 0.14, "phonon_energy_below_which_half_of_the_transport_coupling_lies_meV": 34, "phonon_energy_below_which_half_of_the_resistivity_at_77K_lies_meV": 27}, "measured": ["Measured: resistivity 200 μΩ cm (ceramic).", "Measured: resistivity 261 μΩ cm (295 K, research group's compilation)."], "structure": {"cell": {"a": 2.98, "c": 23.405}, "sites": [["Al", "2c", "1/3", "2/3", 0.25], ["Ti", "4e", 0, 0, 0.1544], ["Ti", "4f", "1/3", "2/3", 0.0539], ["N", "2a", 0, 0, 0], ["N", "4f", "1/3", "2/3", 0.6052]], "relaxed_in": "r²SCAN", "starting_structure": "a measured one from the Crystallography Open Database"}, "ground_state": {"method": "r²SCAN", "program": "dft", "energy_above_hull_meV_per_atom": 0, "magnetic_order": "none"}, "notes_on_the_results": {"notes": ["The ground state is a semimetal, whose bands overlap by under 0.5 eV, so the values depend strongly on where the functional puts the bands' edges. Two such crystals that we compared with measurements got only about a third of their measured resistivities.", "The density of states is averaged over much less than 0.1 eV, and a mean over that range differs from it.", "In μΩ cm, the resistivity is 1207 times the transport coupling, λ_tr, over the square of the plasma energy in eV, times 0.80 for how fully 300 K excites the phonons, and times 0.95 for the rest: the current favours the states that scatter least, and the bands change within kT of the Fermi level. The rise with temperature and the value at 77 K are by Ziman's formula, which at 77 K lay 10 to 80% above the full Boltzmann equation in our tests.", "The wire is a square one along c, the best of three directions at right angles, whose walls scatter every electron diffusely. Wires in other directions may differ: in our two tests on cubic metals, they gave up to 7% more in NiAl, and about twice as much in ReO₃.", "The mean free path isn't scaled to the converged plasma energy, and its convergence with the mesh for the Fermi surface wasn't checked. With an eighth of the points on the mesh for the Fermi surface, the resistivity comes out 10% higher, and changes by up to 14% along single directions, and the wire's differs by 23%. That is usually mostly the coarser mesh's own error, and no error bar. The full mesh's density of states is within 3% of the converged one. The phonons' own mesh wasn't refined. At q = (0, 0, 0.5) and q = (0.5, 0, 0.5) in the reciprocal axes of the cell that is given, where a distortion would double the primitive cell, the phonons are merely interpolated, so an instability there could be missed.", "The remaining notes are on the crystal's structure and ground state.", "The ground state's bands, in r²SCAN, touch or overlap only slightly, and that functional can close a real gap."]}, "run_times": {"this_property": ["r²SCAN single point (16 atoms, 64 k-points): 8 s on 4 vCPUs (Intel Xeon).", "r²SCAN single point (16 atoms, 867 k-points): 7 s on 16 vCPUs (AMD EPYC).", "r²SCAN relaxation (16 atoms, 294 k-points, 4 steps): 10 s on 16 vCPUs (AMD EPYC).", "r²SCAN DFPT electron–phonon coupling with its ground state, Boltzmann resistivity and Eliashberg equations (16 atoms, 432 k-points, 16-point q-mesh, 8,192-point fine k- and q-mesh): 4.8 h on 60 vCPUs (Intel Xeon).", "Together these used 289 vCPU-hours."]}}